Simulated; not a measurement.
{"formula": "TiAl3", "space_group": "I4/mmm", "property": "lattice thermal conductivity", "of": {"temperature_K": 300}, "method": {"name": "the phonons' Boltzmann equation with three-phonon, four-phonon and isotope scattering but none by electrons, and wave-like tunnelling between branches, on forces from r²SCAN", "program": "The DFT code, phono3py 4.13 and FourPhonon 1.3, with our own scripts for the force constants", "known_error": "In our test on six metals, against the lattice's part in published calculations that have the electrons' scattering, three came within 15% and three were about 2 to 4 times too high, and four carbides and nitrides that we checked for their high values were 4 to 9 times too high."}, "notes": ["The conductivity is a mean over directions, for the perfect lattice as it is at 0 K, whether or not that survives to this temperature.", "The force constants were fitted to the forces in 68 randomly displaced supercells, without the long-range forces of Born charges, which need a gap.", "In r²SCAN the crystal has no gap, or one of under 0.1 eV. Heat that electrons carry, which is most of a good metal's, is left out, and so is their scattering of phonons. In our test, InAs, InSb and black phosphorus, whose calculated gaps are under 0.1 eV, came within 13% of their measured conductivities. Cu, TiC and θ-TaN came within 15% of the lattice's part in published calculations that have that scattering, but W was 4 times as high. Al was about 2 to 3.5 times as high as published even without it.", "The strongest bonds set the cubic forces' share, which says little of a loosely held atom.", "The carriers' medians are weighted by the heat that each mode carries, and that of the free path needn't be the product of the other two. These medians follow whichever modes still carry the heat, so more scattering can raise them.", "The carriers' speed along a direction is only its part that way, and the figures that name no direction are of the mean.", "Branches are counted from the lowest at each wavevector.", "The phonons' mesh has 486 wavevectors, and a listed mode's share of the heat is that of all its equivalent wavevectors together. The modes nearest Γ also stand for the longer waves that the mesh misses, so their shares, and those of the lowest frequencies, depend on the mesh. The four-phonon rates are sampled at random, so the lifetime and share of a mode that is scattered mostly that way can be far off.", "Tunnelling between branches is in the conductivity, and is left out of the shares of the heat and of the medians. Tunnelling isn't calculated again for any figure in grains, with one isotope or without four-phonon scattering.", "The grains' walls are taken to scatter every phonon.", "This cell is nearly made up of copies of a smaller one, whose branches it folds together, so tunnelling's share isn't settled. In our test, on structures that a learned potential relaxed and with its forces, practically pure MgO, Si and AlN in cells of 16 to 64 atoms got 11 to 25% less conductivity than in their own cells, and up to 22% of it counted as tunnelling, against under 1%.", "The heat capacity and the diffusivity too are the vibrations' alone.", "The supercells' electrons are smeared by 0.2 eV, which weakens any anomaly that comes from the Fermi surface.", "Wavevectors q are in the reciprocal axes of the conventional cell."], "values": {"conductivity_W_per_m_K": 27, "conductivity_by_axis_W_per_m_K": {"a": 34, "b": 34, "c": 13}, "isotopically_pure_conductivity_W_per_m_K": 29, "conductivity_in_100_nm_grains_W_per_m_K": 19, "lattice_thermal_diffusivity_mm2_per_s": 12, "isochoric_heat_capacity_MJ_per_m3_K": 2.31, "heat_carriers": {"median_free_path_nm": 34, "median_speed_km_per_s": 3.6, "median_lifetime_ps": 10, "percent_of_heat_capacity_that_carries_half_the_heat": 6.4}, "heat_carriers_along_the_best_direction": {"median_speed_km_per_s": 2.5, "median_lifetime_ps": 10, "percent_of_heat_capacity_that_carries_half_the_heat": 4.3}, "heat_carriers_along_the_worst_direction": {"median_speed_km_per_s": 3.2, "median_lifetime_ps": 9.3, "percent_of_heat_capacity_that_carries_half_the_heat": 0.89}, "frequency_below_which_heat_is_carried_cm-1": {"50%": 199, "90%": 290}, "percent_of_heat_by_frequency_cm-1": {"0 to 50": 3, "50 to 100": 16, "100 to 150": 15, "150 to 200": 17, "200 to 250": 25, "250 to 300": 17, "300 to 350": 7, "over 350": 1}, "percent_of_heat_by_branch": {"1": 9, "2": 7, "3": 11, "4": 4, "5": 8, "6": 5, "7 to 48": 58}, "modes_that_carry_the_most_heat": [{"branch": 3, "at": "q = (1/9, 0, 1/3)", "equivalent_wavevectors": 8, "frequency_cm-1": 80, "speed_km_per_s": 7.7, "lifetime_ps": 19, "percent_of_heat": 2.5}, {"branch": 3, "at": "q = (1/9, 0, 0)", "equivalent_wavevectors": 4, "frequency_cm-1": 75, "speed_km_per_s": 7.6, "lifetime_ps": 34, "percent_of_heat": 2.4}, {"branch": 3, "at": "q = (0, 0, 1/3)", "equivalent_wavevectors": 2, "frequency_cm-1": 27, "speed_km_per_s": 8.1, "lifetime_ps": 180, "percent_of_heat": 1.5}, {"branch": 1, "at": "q = (1/9, 0, 1/3)", "equivalent_wavevectors": 8, "frequency_cm-1": 53, "speed_km_per_s": 5.0, "lifetime_ps": 21, "percent_of_heat": 1.2}, {"branch": 5, "at": "q = (1/9, 0, 2/3)", "equivalent_wavevectors": 8, "frequency_cm-1": 94, "speed_km_per_s": 7.7, "lifetime_ps": 11, "percent_of_heat": 1.1}, {"branch": 2, "at": "q = (1/9, 0, 1/3)", "equivalent_wavevectors": 8, "frequency_cm-1": 61, "speed_km_per_s": 5.9, "lifetime_ps": 14, "percent_of_heat": 1.0}, {"branch": 5, "at": "q = (1/9, 1/9, 1/3)", "equivalent_wavevectors": 8, "frequency_cm-1": 121, "speed_km_per_s": 8.2, "lifetime_ps": 9.9, "percent_of_heat": 1.0}, {"branch": 1, "at": "q = (1/9, 0, 2/3)", "equivalent_wavevectors": 8, "frequency_cm-1": 58, "speed_km_per_s": 4.7, "lifetime_ps": 26, "percent_of_heat": 1.0}], "heat_capacity_weighted_anharmonic_linewidth_percent_of_frequency": 0.4, "cubic_forces_at_classical_thermal_displacements_percent_of_harmonic": 13, "four_phonon_percent_of_heat_carrying_phonons_scattering": 15, "tunnelling_percent_of_conductivity": null}, "structure": {"cell": {"a": 3.853, "c": 33.607}, "sites": [["Ti", "4e", 0, 0, 0.0583], ["Ti", "4e", 0, 0, 0.3136], ["Al", "4c", 0, 0.5, 0], ["Al", "4d", 0, 0.5, 0.25], ["Al", "4e", 0, 0, 0.1873], ["Al", "4e", 0, 0, 0.4377], ["Al", "8g", 0, 0.5, 0.1236]], "relaxed_in": "r²SCAN", "starting_structure": "a calculated one from the Materials Cloud three-dimensional crystals database, as copied in the data set Massive Atomic Diversity"}, "ground_state": {"method": "r²SCAN", "program": "dft", "energy_above_hull_meV_per_atom": 0, "magnetic_order": "none"}, "notes_on_the_results": {"notes": ["The conductivity would be 22% higher without four-phonon scattering, and 4% lower in the relaxation-time approximation.", "Our own correction for the longest sound waves, which phono3py's mesh samples poorly, gives 3% of the conductivity.", "A separate calculation of its harmonic spectrum, by frozen waves, found no imaginary mode at its own wavevectors."]}, "run_times": {"this_property": ["Drawing of randomly displaced supercells: 2 s on 4 vCPUs (Intel Xeon).", "r²SCAN single point, 72 runs: from 15 s (48 atoms, 30 k-points) to 1.7 min (80 atoms, 32 k-points) on 16 vCPUs, summing to 52 min.", "phono3py and FourPhonon, phonon Boltzmann transport with three-phonon scattering and randomly sampled four-phonon processes, after a fit of force constants to given forces (16 atoms, 486 three-phonon q-points): 11 min on 16 vCPUs (AMD EPYC).", "Together these used 17 vCPU-hours."]}}